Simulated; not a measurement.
{"formula": "Pt3In7", "space_group": "Im-3m", "property": "shifts of the vibrations at Γ with pressure", "method": {"name": "harmonic modes at Γ, from force constants by perturbation theory in r²SCAN, in cells with 2% less and more volume, with the shape and atoms relaxed", "program": "The DFT code, with our own scripts for the modes and their slopes", "known_error": "In our only test on a metal, Sb, the slope was nearly twice the measured one, while in 14 insulators without moments, half of 62 measured slopes, all under 10 cm⁻¹ per GPa, were met within 0.4."}, "notes": ["A Grüneisen parameter is −d ln ν/d ln V, and a slope is that times the frequency over the bulk modulus, both at zero pressure and 0 K.", "Under 50 cm⁻¹ neither a Grüneisen parameter nor a slope counts as a value, since a small error in the forces can change them much.", "In our tests, two codes' Grüneisen parameters differed by up to 0.15 for lines above 170 cm⁻¹, and mostly by up to 0.4 for those from 90 to 150, and none under 90 was compared. For a line near 90 cm⁻¹ that pressure softens fast, they were −5.9 and −4.4.", "In our tests on 20 non-magnetic metals in r²SCAN, 1.5 times the k-points along each axis changed the highest line's Grüneisen parameter by 3% or less in 18, and by 10 and 14% in the other two.", "The k-points can move a metal's low modes far: in our tests a denser mesh raised one by half in one metal, and made a large imaginary one real in another.", "The values leave out spin–orbit coupling."], "caution": "Some of these results are doubtful; see the notes after them.", "values": {"highest_mode_slope_cm-1_per_GPa": 4.2, "highest_mode_gruneisen_parameter": 2.33, "least_gruneisen_parameter_of_modes_from_50_cm-1": -0.3, "modes": [{"frequency_cm-1": 44, "symmetry": "A2u", "allowed_in": "neither Raman nor infrared", "gruneisen_parameter": null, "slope_cm-1_per_GPa": null, "kinetic_energy_and_motion": "In 100%"}, {"frequency_cm-1": 57, "symmetry": "T1g", "allowed_in": "neither Raman nor infrared", "gruneisen_parameter": -0.3, "slope_cm-1_per_GPa": -0.1, "kinetic_energy_and_motion": "In 82%, Pt 18%"}, {"frequency_cm-1": 69, "symmetry": "T2u", "allowed_in": "neither Raman nor infrared", "gruneisen_parameter": 2.1, "slope_cm-1_per_GPa": 1.4, "kinetic_energy_and_motion": "In 99%"}, {"frequency_cm-1": 71, "symmetry": "T1g", "allowed_in": "neither Raman nor infrared", "gruneisen_parameter": 2.6, "slope_cm-1_per_GPa": 1.8, "kinetic_energy_and_motion": "In 72%, Pt 28%"}, {"frequency_cm-1": 74, "symmetry": "T1u", "allowed_in": "infrared", "gruneisen_parameter": 0.8, "slope_cm-1_per_GPa": 0.6, "kinetic_energy_and_motion": "In 62%, Pt 38%"}, {"frequency_cm-1": 84, "symmetry": "T2g", "allowed_in": "Raman", "gruneisen_parameter": 0.9, "slope_cm-1_per_GPa": 0.8, "kinetic_energy_and_motion": "In 67%, Pt 33%"}, {"frequency_cm-1": 86, "symmetry": "Eg", "allowed_in": "Raman", "gruneisen_parameter": 1.9, "slope_cm-1_per_GPa": 1.6, "kinetic_energy_and_motion": "Pt 62%, In 38%"}, {"frequency_cm-1": 92, "symmetry": "T2u", "allowed_in": "neither Raman nor infrared", "gruneisen_parameter": 1.6, "slope_cm-1_per_GPa": 1.5, "kinetic_energy_and_motion": "Pt 78%, In 22%"}, {"frequency_cm-1": 94, "symmetry": "T1u", "allowed_in": "infrared", "gruneisen_parameter": 2.0, "slope_cm-1_per_GPa": 1.8, "kinetic_energy_and_motion": "In 69%, Pt 31%"}, {"frequency_cm-1": 97, "symmetry": "T2g", "allowed_in": "Raman", "gruneisen_parameter": 2.3, "slope_cm-1_per_GPa": 2.2, "kinetic_energy_and_motion": "In 61%, Pt 39%"}, {"frequency_cm-1": 99, "symmetry": "Eu", "allowed_in": "neither Raman nor infrared", "gruneisen_parameter": 2.8, "slope_cm-1_per_GPa": 2.7, "kinetic_energy_and_motion": "In 100%"}, {"frequency_cm-1": 101, "symmetry": "T1u", "allowed_in": "infrared", "gruneisen_parameter": 2.3, "slope_cm-1_per_GPa": 2.3, "kinetic_energy_and_motion": "In 51%, Pt 49%"}, {"frequency_cm-1": 123, "symmetry": "T2g", "allowed_in": "Raman", "gruneisen_parameter": 2.6, "slope_cm-1_per_GPa": 3.1, "kinetic_energy_and_motion": "In 79%, Pt 21%"}, {"frequency_cm-1": 124, "symmetry": "T1g", "allowed_in": "neither Raman nor infrared", "gruneisen_parameter": 2.9, "slope_cm-1_per_GPa": 3.5, "kinetic_energy_and_motion": "Pt 54%, In 46%"}, {"frequency_cm-1": 125, "symmetry": "A1g", "allowed_in": "Raman", "gruneisen_parameter": 2.6, "slope_cm-1_per_GPa": 3.1, "kinetic_energy_and_motion": "Pt 96%"}, {"frequency_cm-1": 134, "symmetry": "A2g", "allowed_in": "neither Raman nor infrared", "gruneisen_parameter": 2.8, "slope_cm-1_per_GPa": 3.7, "kinetic_energy_and_motion": "In 100%"}, {"frequency_cm-1": 147, "symmetry": "T1u", "allowed_in": "infrared", "gruneisen_parameter": 2.1, "slope_cm-1_per_GPa": 3.0, "kinetic_energy_and_motion": "In 84%, Pt 16%"}, {"frequency_cm-1": 150, "symmetry": "T2g", "allowed_in": "Raman", "gruneisen_parameter": 2.0, "slope_cm-1_per_GPa": 2.9, "kinetic_energy_and_motion": "In 93%"}, {"frequency_cm-1": 152, "symmetry": "T2u", "allowed_in": "neither Raman nor infrared", "gruneisen_parameter": 2.4, "slope_cm-1_per_GPa": 3.5, "kinetic_energy_and_motion": "In 80%, Pt 20%"}, {"frequency_cm-1": 162, "symmetry": "Eg", "allowed_in": "Raman", "gruneisen_parameter": 2.0, "slope_cm-1_per_GPa": 3.1, "kinetic_energy_and_motion": "In 82%, Pt 18%"}, {"frequency_cm-1": 174, "symmetry": "T1u", "allowed_in": "infrared", "gruneisen_parameter": 2.49, "slope_cm-1_per_GPa": 4.2, "kinetic_energy_and_motion": "In 76%, Pt 24%"}, {"frequency_cm-1": 176, "symmetry": "A1g", "allowed_in": "Raman", "gruneisen_parameter": 1.77, "slope_cm-1_per_GPa": 3.0, "kinetic_energy_and_motion": "In 96%"}, {"frequency_cm-1": 184, "symmetry": "Eg", "allowed_in": "Raman", "gruneisen_parameter": 2.33, "slope_cm-1_per_GPa": 4.2, "kinetic_energy_and_motion": "In 79%, Pt 21%"}], "bulk_modulus_GPa": 103}, "structure": {"cell": {"a": 9.506}, "sites": [["Pt", "12e", 0.3455, 0, 0], ["In", "12d", 0.25, 0, 0.5], ["In", "16f", 0.1626, 0.1626, 0.1626]], "relaxed_in": "r²SCAN", "starting_structure": "a measured one from the Crystallography Open Database"}, "ground_state": {"method": "r²SCAN", "program": "dft", "energy_above_hull_meV_per_atom": 14, "magnetic_order": "none"}, "notes_on_the_results": {"notes": ["If it's really a metal, free electrons largely hide the infrared lines.", "A separate calculation of its harmonic spectrum, by frozen waves, found no imaginary mode at its own wavevectors."]}, "run_times": {"this_property": ["r²SCAN relaxation in a fixed cell, 3 runs (20 atoms, 6×6×6 k-mesh, 3 steps): 13 to 26 s each on 16 vCPUs (AMD EPYC), summing to 55 s.", "r²SCAN DFPT Γ-point phonons with their ground state, 3 runs (20 atoms, 6×6×6 k-mesh): 26 to 30 min each on 16 vCPUs (AMD EPYC), summing to 84 min.", "Together these used 23 vCPU-hours."]}}